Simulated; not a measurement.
{"formula": "Y6Sn2BiTe3", "space_group": "C2/m", "property": "Mössbauer parameters", "of": {"nucleus": "119Sn"}, "method": {"name": "r²SCAN+rVV10", "program": "dft", "known_error": "In our tests its isomer shifts missed 27 measured ones by 0.12 mm/s on average, and its splittings were typically a quarter off, and too large for tin(II)."}, "notes": ["The parameters are for atoms at rest. Velocities are for the γ ray of 23.87 keV. The splitting has the sign of eQVzz, for the excited level's tabulated quadrupole moment Q of −132 mb (Stone, IAEA, INDC(NDS)-0833, 2021).", "The isomer shift is against CaSnO₃ or SnO₂, from the density at the nucleus by a straight line that is fitted to the measured shifts of 27 sites. How well it ranks similar crystals hasn't been tested.", "Spin–orbit coupling is left out, which can move the gradients at and beside Sn, Bi and Te. In our tests it moved some heavy elements' by next to nothing, and Bi's in Bi₂Se₃ by over half."], "structure": {"cell": {"a": 19.141, "b": 4.39, "c": 8.785, "beta": 103.16}, "sites": [["Y", "4i", 0.1669, 0, 0.0959], ["Y", "4i", 0.1702, 0, 0.5753], ["Y", "4i", 0.4946, 0, 0.7501], ["Sn", "4i", 0.3332, 0, 0.6665], ["Bi", "2a", 0, 0, 0], ["Te", "2c", 0, 0, 0.5], ["Te", "4i", 0.3353, 0, 0.1661]], "relaxed_in": "r²SCAN+rVV10", "starting_structure": "a calculated one from the Alexandria database"}, "values": {"sites": {"Sn": {"isomer_shift_mm_per_s": 1.85, "quadrupole_splitting_mm_per_s": -0.1, "Vzz_1e21_V_per_m2": 1.26, "asymmetry": 0.02, "Vzz_axis": "at 60° to its shortest bond (to Y)"}}}, "ground_state": {"method": "r²SCAN+rVV10", "program": "dft", "energy_above_hull_meV_per_atom": 3, "magnetic_order": "none"}, "notes_on_the_results": {"notes": ["At Sn, a coarser mesh of k-points changes the quadrupole splitting by 0.02 mm/s.", "By Löwdin's projections, Sn's valence shell holds 1.38 s and 3.42 p electrons, of which the p orbital along the axis of Vzz holds 1.16 electrons, and the two across it 1.13 each on average. These counts move charge from anions to cations, so they compare only between sites with like neighbours, and to about 0.03 electron. In our tests an imbalance of under 0.2 electron followed the gradient poorly. In a few test crystals an s electron was worth about +3.6 mm/s of shift, and a p electron −0.4."]}, "run_times": {"this_property": ["r²SCAN+rVV10 single point with electric field gradients, 2 runs (12 atoms): 18 s (288 k-points) and 28 s (648 k-points) on 16 vCPUs (AMD EPYC).", "r²SCAN+rVV10 single point (12 atoms, 288 k-points): 26 s on 16 vCPUs (AMD EPYC).", "Together these used 19 vCPU-minutes."]}}